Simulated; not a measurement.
{"material": "amorphous SiO₂/largely crystalline HfO₂ with an oxide layer of 75% Ca and 25% Sn", "family": "dipole layers between amorphous silica and largely crystalline hafnia", "design": {"dopant": "Sn", "codopant": "Ca", "share": 75}, "added_cations_1e14_per_cm2": {"Ca": 5.44, "Sn": 1.81}, "method": "Learned potentials made this structure. NEP89 quenched the two films, and PET-MAD relaxed them, and then, with every mass set to 25 u, melted the middle of the stack at 5000 K, held it at 3200 K for 4.5 ps, cooled it to 1400 K in 9 ps and then to 100 K, and relaxed it. r²SCAN at 500 eV (PAW, Γ point, dipole correction) then relaxed it for up to 12 steps, towards 0.12 eV/Å. Atoms tagged 0 stayed where the potentials put them, and those tagged 2 moved as one body. The undoped stacks' and crystalline oxides' values were calculated beforehand in the DFT code, with the same PAW files. A threshold shift is the vacuum step of a blank, which is the same stack with a layer of HfO₂, less this stack's.", "check_against_measurements": "This method missed its check: for six elements, differences between mean shifts were 0.32 V off, where 0.25 was allowed and predicting no change gives 0.44. That supports a large change's direction, and not its size. The other quantities are unchecked. No measured shift was compared for Ca. No measured shift was compared for Sn.", "limits": "There is no silicon channel, gate metal or fixed charge, and the layer was put at the interface by hand. The potentials have no explicit long-range electrostatics. PET-MAD's energies favour large dipoles more than r²SCAN's do, so it probably exaggerates differences between layers. The slab's free faces can set its gap. The melt's height is fixed by an assumed volume for each oxide, which the added thickness mostly repeats.", "note": "This is one small glass. Its step scatters from glass to glass by 0.6 to 1.2 V, depending on the layer, so only the mean of many is a prediction. A state's shares are as the DFT code divides it among the atoms, and another division would give other shares.", "zero_of_the_shifts": "The blank only adds HfO₂ to HfO₂, which should shift nothing, yet its vacuum step lies 0.26 ± 0.05 V from that of the stack with no layer, for an unknown cause. So the zero of these shifts is unsure by about that much, and those from the blank were mostly more negative than the measured ones.", "threshold_shift_of_all_cells_V": {"mean": -0.666, "standard_error": 0.08, "cells": 123, "mean_from_the_stack_with_no_layer": -0.394}, "r2SCAN": {"vacuum_step_hafnia_less_silica_eV": -2.024, "slab_gap_eV": 2.974, "highest_filled_state_shares": {"O": 0.95, "Si": 0.03, "Hf": 0.0, "Ca": 0.02, "Sn": 0.0}, "lowest_empty_state_shares": {"O": 0.55, "Si": 0.02, "Hf": 0.1, "Ca": 0.01, "Sn": 0.32}, "threshold_shift_V": 0.596, "largest_force_left_eV_per_angstrom": 2.085, "dopants": {"Ca": {"effective_coordination_number": 4.95, "oxygen_bond_angstrom": 2.343, "share_of_its_oxygens_on_Si": 0.59, "share_of_its_oxygens_on_Hf": 0.63}, "Sn": {"effective_coordination_number": 4.84, "oxygen_bond_angstrom": 2.009, "share_of_its_oxygens_on_Si": 0.3, "share_of_its_oxygens_on_Hf": 0.8}}, "Si_O_Si_bridges": 40, "oxygens_on_one_Si": 16, "O_O_bonds": 0}, "structure_from_the_learned_potentials": {"cell_angstrom": [10.5, 10.5, 29.0], "elements": "O Si Si Si O O O Si O O O Si Si O Si O Si Si Si O Si O O Si O O O Si Si O O O O O Si O O Si O O Si O O O O Si O O Si O O O O Si O Si O O O Si Si O O Si O O O O O O O O O O O O O O O Hf O O O Hf O O O Hf O O Hf O Hf O O O O Hf O O O Hf O O Hf O O Hf Hf Hf O O O Hf O Hf O O O O O Hf Hf Hf Hf O O O Hf Hf O O Hf O O O Hf Hf Hf O Hf O O O O Ca Sn Sn Ca Ca Ca O O O O O O O Ca Ca O O", "tags": "001111000001101110010001101001100011101001111100110101001111100011011110122121111112121212212111211222211221211221212212121221111222122211212221111111111111111111", "positions_angstrom": [[3.377, 3.662, 6.063], [4.443, 4.417, 7.047], [7.215, 6.645, 9.267], [2.718, 4.089, 15.428], [9.957, 5.691, 11.174], [1.769, 7.19, 15.74], [4.053, 10.207, 8.512], [3.452, 9.07, 7.509], [10.32, 10.194, 5.877], [0.429, 7.787, 7.16], [9.6, 4.135, 7.375], [1.541, 1.519, 14.24], [4.858, 0.061, 9.864], [0.727, 4.237, 5.419], [6.84, 2.939, 11.545], [4.756, 1.682, 9.738], [0.085, 7.907, 13.407], [1.226, 7.245, 8.508], [0.24, 4.218, 8.493], [2.529, 0.458, 14.879], [5.361, 7.169, 6.991], [0.87, 9.965, 8.332], [9.397, 2.346, 5.386], [9.81, 7.207, 10.632], [0.867, 1.316, 10.154], [4.699, 8.564, 6.605], [7.421, 1.891, 10.477], [9.644, 3.925, 5.788], [10.428, 0.563, 9.007], [10.485, 1.236, 14.514], [9.108, 0.01, 9.788], [4.219, 6.012, 6.924], [7.773, 5.666, 8.019], [6.551, 6.678, 5.999], [1.485, 2.301, 11.298], [5.459, 3.73, 11.034], [9.944, 3.622, 9.734], [0.819, 9.331, 6.832], [6.373, 2.294, 12.978], [2.749, 7.837, 8.347], [1.814, 3.294, 6.266], [8.624, 7.525, 9.585], [1.962, 1.452, 12.617], [1.976, 4.832, 16.722], [9.804, 7.546, 14.786], [2.592, 6.888, 14.353], [6.019, 4.172, 6.654], [0.948, 5.666, 8.605], [7.656, 0.286, 10.48], [6.443, 10.142, 9.632], [9.992, 1.498, 7.753], [9.576, 7.926, 12.097], [1.41, 1.772, 5.856], [4.259, 3.165, 9.985], [2.364, 9.515, 6.381], [7.235, 5.285, 6.509], [3.007, 5.279, 14.302], [2.784, 3.147, 10.738], [0.675, 7.758, 9.964], [9.669, 4.12, 11.247], [7.972, 5.26, 15.041], [4.112, 3.984, 8.572], [5.928, 7.349, 8.519], [10.37, 1.303, 6.172], [6.791, 6.294, 10.754], [7.534, 10.248, 12.025], [1.483, 3.366, 7.864], [8.151, 6.156, 16.408], [4.331, 10.02, 11.256], [8.17, 3.872, 11.815], [3.79, 7.892, 14.107], [8.346, 4.826, 5.393], [0.486, 9.436, 13.689], [3.468, 5.354, 21.796], [10.467, 0.103, 21.793], [9.965, 4.653, 17.747], [6.967, 7.881, 21.606], [1.814, 3.823, 19.53], [6.638, 4.421, 18.553], [3.624, 8.524, 19.299], [6.843, 9.766, 17.731], [1.468, 1.32, 19.908], [4.064, 3.802, 18.339], [10.468, 3.88, 23.182], [1.543, 9.221, 18.987], [8.716, 2.586, 23.554], [10.412, 10.018, 16.866], [1.718, 1.216, 22.076], [9.201, 9.37, 19.477], [5.217, 7.838, 23.562], [3.468, 3.878, 23.179], [8.878, 6.732, 20.044], [5.219, 1.216, 22.076], [3.506, 0.988, 17.882], [1.633, 6.556, 19.87], [8.806, 1.467, 19.852], [3.466, 2.627, 21.593], [9.504, 9.978, 15.09], [5.254, 1.71, 20.007], [1.722, 5.026, 23.613], [3.468, 0.1, 21.79], [8.718, 6.472, 22.093], [1.717, 2.586, 23.547], [8.177, 1.021, 15.246], [10.37, 3.228, 19.425], [8.718, 10.283, 23.61], [10.468, 5.356, 21.801], [7.14, 8.809, 19.446], [10.467, 9.136, 23.189], [0.004, 6.1, 16.191], [5.224, 5.713, 16.126], [5.218, 2.585, 23.548], [10.46, 2.631, 21.595], [5.589, 3.984, 16.859], [5.218, 5.025, 23.612], [0.072, 7.802, 19.509], [10.459, 7.883, 21.607], [8.715, 7.84, 23.568], [6.869, 7.193, 18.469], [6.966, 2.629, 21.594], [5.259, 9.278, 19.978], [8.717, 1.219, 22.079], [7.071, 2.61, 19.46], [5.22, 6.468, 22.09], [6.969, 3.878, 23.181], [1.434, 7.032, 13.155], [6.346, 2.037, 17.606], [10.342, 2.031, 17.848], [5.292, 0.341, 17.094], [3.468, 9.134, 23.185], [6.97, 5.354, 21.798], [1.719, 10.281, 23.607], [10.488, 0.263, 18.762], [5.217, 10.281, 23.608], [1.715, 7.84, 23.56], [8.72, 5.027, 23.614], [8.248, 5.649, 18.476], [3.339, 2.221, 19.379], [6.968, 9.134, 23.188], [5.34, 0.212, 15.129], [1.718, 6.469, 22.09], [6.969, 0.101, 21.793], [3.466, 7.879, 21.605], [8.615, 4.046, 19.849], [1.625, 3.063, 14.835], [9.463, 2.752, 15.839], [2.753, 5.306, 18.621], [6.858, 0.484, 13.877], [7.191, 7.769, 12.443], [5.324, 4.634, 13.817], [6.164, 7.72, 16.263], [4.118, 6.65, 18.994], [7.18, 3.878, 15.465], [7.128, 6.017, 13.91], [4.184, 8.987, 17.419], [7.654, 9.14, 14.416], [9.552, 4.829, 14.825], [10.101, 7.242, 17.715], [3.031, 9.74, 12.952], [2.187, 9.442, 16.427], [0.359, 3.291, 11.989], [4.123, 3.318, 15.544]]}, "structure_after_r2SCAN": {"cell_angstrom": [10.5, 10.5, 29.0], "elements": "O Si Si Si O O O Si O O O Si Si O Si O Si Si Si O Si O O Si O O O Si Si O O O O O Si O O Si O O Si O O O O Si O O Si O O O O Si O Si O O O Si Si O O Si O O O O O O O O O O O O O O O Hf O O O Hf O O O Hf O O Hf O Hf O O O O Hf O O O Hf O O Hf O O Hf Hf Hf O O O Hf O Hf O O O O O Hf Hf Hf Hf O O O Hf Hf O O Hf O O O Hf Hf Hf O Hf O O O O Ca Sn Sn Ca Ca Ca O O O O O O O Ca Ca O O", "tags": "001111000001101110010001101001100011101001111100110101001111100011011110122121111112121212212111211222211221211221212212121221111222122211212221111111111111111111", "positions_angstrom": [[3.377, 3.662, 6.063], [4.443, 4.417, 7.047], [7.172, 6.605, 9.26], [2.652, 4.099, 15.083], [9.877, 5.748, 11.153], [1.948, 7.274, 15.2], [4.053, 10.207, 8.512], [3.452, 9.07, 7.509], [10.32, 10.194, 5.877], [0.429, 7.787, 7.16], [9.6, 4.135, 7.375], [1.492, 1.504, 14.086], [4.899, 0.067, 9.828], [0.727, 4.237, 5.419], [6.818, 3.011, 11.454], [4.674, 1.68, 9.843], [0.147, 8.051, 13.15], [1.226, 7.245, 8.508], [0.24, 4.218, 8.493], [2.43, 0.472, 14.853], [5.361, 7.169, 6.991], [0.87, 9.965, 8.332], [9.397, 2.346, 5.386], [9.766, 7.242, 10.563], [0.848, 1.347, 10.142], [4.699, 8.564, 6.605], [7.423, 2.031, 10.31], [9.644, 3.925, 5.788], [10.428, 0.563, 9.007], [10.393, 1.284, 14.12], [9.105, 0.015, 9.73], [4.219, 6.012, 6.924], [7.773, 5.666, 8.019], [6.551, 6.678, 5.999], [1.488, 2.352, 11.253], [5.442, 3.826, 10.962], [9.933, 3.657, 9.738], [0.819, 9.331, 6.832], [6.304, 2.261, 12.78], [2.749, 7.837, 8.347], [1.814, 3.294, 6.266], [8.526, 7.542, 9.583], [2.067, 1.489, 12.524], [1.993, 5.003, 16.332], [9.873, 7.72, 14.532], [2.592, 6.795, 13.789], [6.019, 4.172, 6.654], [0.948, 5.666, 8.605], [7.663, 0.429, 10.324], [6.479, 10.259, 9.464], [9.992, 1.498, 7.753], [9.542, 8.094, 11.937], [1.41, 1.772, 5.856], [4.235, 3.2, 9.985], [2.364, 9.515, 6.381], [7.235, 5.285, 6.509], [2.79, 5.156, 13.818], [2.743, 3.242, 10.684], [0.628, 7.785, 9.912], [9.662, 4.163, 11.248], [8.036, 5.452, 14.688], [4.112, 3.984, 8.572], [5.928, 7.349, 8.519], [10.37, 1.303, 6.172], [6.691, 6.267, 10.736], [7.588, 10.368, 11.849], [1.483, 3.366, 7.864], [8.206, 6.34, 16.078], [4.561, 9.915, 11.244], [8.168, 3.888, 11.818], [3.992, 7.428, 13.308], [8.346, 4.826, 5.393], [0.625, 9.535, 13.484], [3.412, 5.6, 21.335], [10.411, 0.349, 21.332], [10.019, 4.985, 17.472], [6.911, 8.127, 21.144], [1.807, 4.134, 19.129], [6.563, 4.531, 18.024], [3.493, 8.746, 18.937], [6.6, 9.905, 17.258], [1.377, 1.642, 19.478], [4.06, 4.038, 17.892], [10.412, 4.126, 22.72], [1.452, 9.527, 18.667], [8.66, 2.832, 23.092], [10.216, 10.269, 16.558], [1.661, 1.462, 21.614], [9.077, 9.54, 19.042], [5.161, 8.084, 23.1], [3.412, 4.124, 22.717], [8.928, 6.847, 19.561], [5.163, 1.461, 21.614], [3.401, 1.209, 17.544], [1.67, 6.876, 19.431], [8.684, 1.594, 19.421], [3.41, 2.873, 21.131], [9.438, 10.07, 14.758], [5.192, 1.937, 19.57], [1.665, 5.272, 23.151], [3.411, 0.346, 21.329], [8.661, 6.718, 21.632], [1.661, 2.832, 23.085], [8.092, 1.11, 14.955], [10.369, 3.527, 19.0], [8.662, 10.529, 23.148], [10.412, 5.602, 21.339], [7.019, 9.068, 18.993], [10.41, 9.381, 22.727], [0.138, 6.207, 15.822], [5.2, 5.849, 15.546], [5.162, 2.831, 23.086], [10.404, 2.877, 21.133], [5.582, 4.088, 16.267], [5.162, 5.271, 23.15], [0.008, 8.03, 19.049], [10.402, 8.129, 21.146], [8.659, 8.086, 23.106], [6.849, 7.384, 18.106], [6.91, 2.875, 21.132], [5.145, 9.528, 19.547], [8.661, 1.465, 21.617], [6.981, 2.745, 18.954], [5.164, 6.713, 21.628], [6.913, 4.124, 22.72], [1.384, 7.091, 12.713], [6.184, 2.132, 17.109], [10.23, 2.3, 17.469], [5.009, 0.45, 16.62], [3.412, 9.38, 22.724], [6.914, 5.6, 21.336], [1.663, 10.527, 23.145], [10.353, 0.54, 18.43], [5.16, 10.527, 23.146], [1.659, 8.085, 23.098], [8.663, 5.273, 23.152], [8.128, 5.764, 18.076], [3.289, 2.502, 18.951], [6.912, 9.379, 22.726], [5.141, 0.096, 14.623], [1.662, 6.714, 21.628], [6.912, 0.347, 21.332], [3.409, 8.125, 21.143], [8.511, 4.168, 19.39], [1.497, 3.031, 14.734], [9.417, 2.866, 15.382], [2.799, 5.56, 18.207], [6.782, 0.532, 13.622], [7.204, 8.031, 12.132], [5.12, 5.656, 13.166], [6.283, 7.846, 15.878], [4.156, 6.893, 18.648], [7.32, 4.047, 15.13], [7.228, 6.316, 13.621], [3.939, 9.158, 17.019], [7.592, 9.199, 14.182], [9.613, 5.016, 14.459], [10.469, 7.62, 17.148], [3.348, 9.828, 13.014], [1.802, 9.345, 16.199], [0.376, 3.342, 11.972], [4.044, 3.329, 15.199]]}, "run_times": ["melt and quench of 2 cells with the learned potential PET-MAD, 64 runs (162 atoms): 1,901 to 6,134 s each on 4 vCPUs (AMD EPYC, Intel Xeon).", "r²SCAN relaxation, 128 runs (162 atoms): 123 to 1,045 s each on 16 vCPUs (AMD EPYC, Intel Xeon).", "HSE06 single point, 4 runs (162 atoms): 644 to 1,051 s each on 16 vCPUs (Intel Xeon)."]}